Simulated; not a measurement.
{"formula": "Re4Si7", "space_group": "Cm", "property": "relaxed structure and formation energy", "method": {"name": "r²SCAN", "program": "our DFT code", "known_error": "On alloys and other crystals with few anions or none in our tests, it missed measured formation enthalpies by 0.05 eV per atom and volumes by 1.5% on average. Its competing phases and elements may have used any of our builds. Put on one zero, their energies agreed within 0.13 meV per atom in nine of ten, but about one magnetic run in fifty ended in another state."}, "notes": ["The values with spin–orbit coupling rest on a further run, with no atom moved. All the others leave it out. In our tests on six compounds, our DFT code and VASP differed by 0.01 eV per atom on average in the coupling's effect on the formation energy.", "The hull is built from a list of measured and predicted phases of these elements, in the same method. Most of those were relaxed by a learned potential and then loosely by DFT, which in a few left the potential's cell as it was.", "In our tests the cohesive energies of 22 transition metals missed by 0.4 eV per atom on average, and a compound carries its elements' errors in proportion.", "A label such as Re1 counts that element's sites, in the structure's order.", "The formation energy is relative to hcp Re and diamond Si.", "The relaxed crystal is itself among the listed phases, one from the Materials Project.", "Its two gaps alone don't show whether spin–orbit coupling has inverted the bands.", "In an intermetallic compound, boride, carbide or silicide of a transition metal, the gap in r²SCAN can be too wide as well as too narrow."], "caution": "Some of these results are doubtful; see the notes after them.", "structure": {"cell": {"a": 23.246, "b": 3.122, "c": 8.311, "beta": 92.63}, "sites": [["Re", "2a", 0, 0, 0], ["Re", "2a", 0.1178, 0, 0.8586], ["Re", "2a", 0.2455, 0, 0.7341], ["Re", "2a", 0.369, 0, 0.6117], ["Re", "2a", 0.4954, 0, 0.4799], ["Re", "2a", 0.6193, 0, 0.3753], ["Re", "2a", 0.7488, 0, 0.2482], ["Re", "2a", 0.8689, 0, 0.1177], ["Si", "2a", 0.0376, 0, 0.286], ["Si", "2a", 0.0771, 0, 0.5733], ["Si", "2a", 0.2002, 0, 0.4341], ["Si", "2a", 0.2813, 0, 0.0326], ["Si", "2a", 0.3298, 0, 0.3183], ["Si", "2a", 0.4506, 0, 0.185], ["Si", "2a", 0.5276, 0, 0.7794], ["Si", "2a", 0.5799, 0, 0.0792], ["Si", "2a", 0.6628, 0, 0.6644], ["Si", "2a", 0.6797, 0, 0.0223], ["Si", "2a", 0.7854, 0, 0.5359], ["Si", "2a", 0.8247, 0, 0.8312], ["Si", "2a", 0.9148, 0, 0.4157], ["Si", "2a", 0.9248, 0, 0.7935]], "relaxed_in": "r²SCAN", "before_relaxation": {"source": "a calculated one from the Materials Project", "space_group": "Cm", "cell": {"a": 23.408, "b": 3.142, "c": 8.372, "beta": 92.61}, "sites": [["Re", "2a", 0, 0, 0], ["Re", "2a", 0.118, 0, 0.8594], ["Re", "2a", 0.2457, 0, 0.734], ["Re", "2a", 0.3694, 0, 0.6114], ["Re", "2a", 0.4954, 0, 0.4805], ["Re", "2a", 0.6195, 0, 0.3754], ["Re", "2a", 0.7489, 0, 0.2485], ["Re", "2a", 0.8689, 0, 0.1178], ["Si", "2a", 0.0374, 0, 0.2862], ["Si", "2a", 0.0774, 0, 0.5743], ["Si", "2a", 0.2003, 0, 0.4346], ["Si", "2a", 0.2806, 0, 0.032], ["Si", "2a", 0.3301, 0, 0.3187], ["Si", "2a", 0.4504, 0, 0.1846], ["Si", "2a", 0.5274, 0, 0.7789], ["Si", "2a", 0.5797, 0, 0.0804], ["Si", "2a", 0.663, 0, 0.6654], ["Si", "2a", 0.6793, 0, 0.0252], ["Si", "2a", 0.7856, 0, 0.5357], ["Si", "2a", 0.8251, 0, 0.8324], ["Si", "2a", 0.9149, 0, 0.4155], ["Si", "2a", 0.9254, 0, 0.7921]]}}, "values": {"formation_energy_eV_per_atom": -0.35, "energy_above_hull_meV_per_atom": 71, "cohesive_energy_eV_per_atom": 6.06, "band_gap_eV": 0.15, "gap_is_direct": false, "least_direct_gap_eV": 0.36, "density_g_per_cm3": 10.38, "volume_Å3_per_atom": 13.7, "magnetic_order": "none", "formation_energy_with_spin_orbit_eV_per_atom": -0.315, "band_gap_with_spin_orbit_eV": 0.08, "least_direct_gap_with_spin_orbit_eV": 0.33, "dimensions_of_bonding": 3, "is_polar": true, "nearest_neighbours_Å": {"Si–Si": 2.36, "Re–Si": 2.39}, "neighbours": {"Re1 and Re7": "8 Si at 2.39 to 2.52 Å and 4 Re at 3.03 to 3.24 Å", "Re2 and Re4": "9 Si at 2.49 to 2.67 Å and 4 Re at 3.03 to 3.19 Å", "Re3, Re5 and Re6": "8 Si at 2.48 to 2.66 Å and 4 Re at 3.05 to 3.24 Å", "Re8": "9 Si (8 at 2.49 to 2.65 and 1 at 3.04 Å) and 4 Re (1 at 3.04, 2 at 3.12 and 1 at 3.24 Å)", "Si1, Si2, Si5 and Si11": "5 Re at 2.48 to 2.56 Å and 5 Si at 2.52 to 2.66 Å", "Si3, Si6, Si9 and Si13": "5 Re at 2.48 to 2.66 Å and 4 Si at 2.62 to 2.66 Å", "Si4 and Si7": "5 Re at 2.51 to 2.67 Å and 5 Si at 2.53 to 2.86 Å", "Si8": "4 Si (1 at 2.39, 2 at 2.55 and 1 at 2.72 Å) and 5 Re (2 at 2.49 and 3 at 2.59 Å)", "Si10": "3 Si (1 at 2.39 and 2 at 2.83 Å) and 3 Re (1 at 2.41 and 2 at 2.49 Å)", "Si12": "4 Si (1 at 2.36, 2 at 2.53 and 1 at 2.58 Å) and 5 Re (2 at 2.52, 1 at 2.55 and 2 at 2.65 Å)", "Si14": "3 Si (1 at 2.36 and 2 at 2.86 Å) and 4 Re (1 at 2.39, 2 at 2.49 and 1 at 3.04 Å)"}, "lowest_mixture_of_other_formulas": [{"formula": "ReSi2", "space_group": "C2/m", "share_of_atoms": 0.818, "formation_energy_eV_per_atom": -0.258, "structure_is_by_analogy": true}, {"formula": "ReSi", "space_group": "P2_13", "share_of_atoms": 0.182, "formation_energy_eV_per_atom": -0.293, "structure_is_from": "the Materials Project"}], "energy_above_that_mixture_meV_per_atom": -86}, "measured": ["Measured on ReSi1.75 (alloy): band gap 0.16 eV (single crystal, thermal gap from resistivity slope above 300 K, current along a, intrinsic resistivity).", "Measured on ReSi1.75 (alloy, triclinic, P1): band gap 0.12 eV (298 K, indirect, optical measurements).", "Measured on ReSi1.75 (alloy, triclinic, P1): smallest direct gap 0.36 eV (298 K, optical measurements)."], "notes_on_the_results": {"notes": ["DFT reaches this structure both by itself and after a learned potential has taken the relaxation's first steps. No distortion of lower symmetry was looked for, except any that an order of spins or orbitals brings, so the crystal may be unstable against one.", "With a gap as narrow as this crystal's, r²SCAN can put the wrong valley lowest, as it does in Ge.", "The crystal lies 71 meV per atom above another structure of this formula, one from the Materials Project in space group Cm too but with its atoms arranged differently. That structure has a formation energy of −0.421 eV per atom and 13.7 Å³ per atom, and is listed with 22 atoms in its primitive cell. On its own mesh of k-points, that structure's gap is zero in r²SCAN.", "No moments survive from a start with parallel spins.", "The band gap is indirect, from the zone-boundary point k = (1, 0, 0) to a point near k = (1, 0.17, 0). The least direct gap lies at a point near k = (0.67, 0, −0.22). Here k is in the reciprocal axes of the conventional cell."]}, "run_times": {"relaxation_and_ground_state": ["The learned potential PET-MAD, first guess at the structure, which DFT may not use (22 atoms): 13 s on 4 vCPUs (Intel Xeon).", "Our DFT code, r²SCAN single point, 6 runs (22 atoms): from 10 s to 17 s (both of those: 192 k-points) on 16 vCPUs (AMD EPYC), summing to 78 s.", "Our DFT code, r²SCAN single point, 2 runs (22 atoms, 45 k-points): 15 s (light settings) and 22 s on 4 vCPUs (AMD EPYC).", "Our DFT code, r²SCAN relaxation, 2 runs (22 atoms): 10 s (40 k-points, 6 steps) and 16 s (60 k-points, 8 steps) on 16 vCPUs (AMD EPYC).", "Our DFT code, r²SCAN single point with band energies, 3 runs (22 atoms, 80 k-points): from 11 s (bands at 22 k-points) to 29 s (bands at 139 k-points) on 16 vCPUs (AMD EPYC), summing to 59 s.", "Our DFT code, r²SCAN+SOC single point with band energies, 2 runs (22 atoms, 45 k-points): 27 s (bands at 13 k-points) and 27 s (with a search for the band edges over many further k-points) on 16 vCPUs (AMD EPYC).", "Together these used 61 vCPU-minutes."]}}